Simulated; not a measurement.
{"material": "amorphous SiO₂/largely crystalline HfO₂ with an oxide layer of 50% Dy and 50% Sn", "family": "dipole layers between amorphous silica and largely crystalline hafnia", "design": {"dopant": "Sn", "codopant": "Dy", "share": 50}, "added_cations_1e14_per_cm2": {"Dy": 3.63, "Sn": 3.63}, "method": "Learned potentials made this structure. NEP89 quenched the two films, and PET-MAD relaxed them, and then, with every mass set to 25 u, melted the middle of the stack at 5000 K, held it at 3200 K for 4.5 ps, cooled it to 1400 K in 9 ps and then to 100 K, and relaxed it. r²SCAN in our DFT code at 500 eV (PAW, Γ point, dipole correction) then relaxed it for up to 12 steps, towards 0.12 eV/Å. Atoms tagged 0 stayed where the potentials put them, and those tagged 2 moved as one body. The undoped stacks' and crystalline oxides' values were calculated beforehand in our DFT code, with the same PAW files. A threshold shift is the vacuum step of a blank, which is the same stack with a layer of HfO₂, less this stack's. The learned potential is poor for open 4f shells, so it melted Y in place of Dy, and only the DFT relaxation tells the two apart. There Dy is trivalent, with its 4f electrons held in the core, so their levels are left out of the gap.", "check_against_measurements": "This method missed its check: for six elements, differences between mean shifts were 0.32 V off, where 0.25 was allowed and predicting no change gives 0.44. That supports a large change's direction, and not its size. The other quantities are unchecked. Measured with Dy alone, in other stacks: about −0.25 V from a 1 nm cap, of which an unknown share reached the interface (Van Elshocht et al., Journal of Vacuum Science and Technology B 27, 209, 2009). No measured shift was compared for Sn.", "limits": "There is no silicon channel, gate metal or fixed charge, and the layer was put at the interface by hand. The potentials have no explicit long-range electrostatics. PET-MAD's energies favour large dipoles more than r²SCAN's do, so it probably exaggerates differences between layers. The slab's free faces can set its gap. The melt's height is fixed by an assumed volume for each oxide, which the added thickness mostly repeats.", "note": "This is one small glass. Its step scatters from glass to glass by 0.6 to 1.2 V, depending on the layer, so only the mean of many is a prediction. A state's shares are as our DFT code divides it among the atoms, and another division would give other shares.", "caution": "Some of these results are doubtful; see the notes after them.", "zero_of_the_shifts": "The blank only adds HfO₂ to HfO₂, which should shift nothing, yet its vacuum step lies 0.26 ± 0.05 V from that of the stack with no layer, for an unknown cause. So the zero of these shifts is unsure by about that much, and those from the blank were mostly more negative than the measured ones. This layer's mean shift is negative from the blank and positive from the stack with no layer, so the calculation doesn't show which way it moves a threshold.", "threshold_shift_of_all_cells_V": {"mean": -0.231, "standard_error": 0.069, "cells": 121, "mean_from_the_stack_with_no_layer": 0.03}, "r2SCAN": {"vacuum_step_hafnia_less_silica_eV": -2.134, "slab_gap_eV": 3.12, "highest_filled_state_shares": {"O": 0.96, "Si": 0.02, "Hf": 0.01, "Dy": 0.01, "Sn": 0.0}, "lowest_empty_state_shares": {"O": 0.57, "Si": 0.02, "Hf": 0.06, "Dy": 0.03, "Sn": 0.32}, "threshold_shift_V": 0.454, "largest_force_left_eV_per_angstrom": 0.52, "dopants": {"Dy": {"effective_coordination_number": 5.35, "oxygen_bond_angstrom": 2.25, "share_of_its_oxygens_on_Si": 0.4, "share_of_its_oxygens_on_Hf": 0.55}, "Sn": {"effective_coordination_number": 4.74, "oxygen_bond_angstrom": 2.033, "share_of_its_oxygens_on_Si": 0.44, "share_of_its_oxygens_on_Hf": 0.38}}, "Si_O_Si_bridges": 41, "oxygens_on_one_Si": 14, "O_O_bonds": 0}, "structure_from_the_learned_potentials": {"cell_angstrom": [10.5, 10.5, 29.0], "elements": "O O Si O O Si O Si Si O O O Si O O O O O O O O O O Si O O O O O Si Si O Si Si O O O O Si O O O O Si Si O Si Si Si O O Si Si O Si O O O Si O O O Si O Si O O Si O O O Si O O Hf O O O Hf O Hf O O O O O O Hf O O Hf O O O O O Hf O Hf O Hf O Hf O Hf Hf O Hf Hf Hf O Hf O O Hf O O Hf O Hf O Hf O O O O O O O O Hf Hf O Hf O O O O Hf O Hf O O O O O O O O Dy Dy O O O Dy O Sn O O O Sn O Sn O Dy Sn", "tags": "1011100100000111101111000110011001011110001000101000001011010010000110101212212112111221121111211222112222122221212121221122122111121112222112121111111111111111111111", "positions_angstrom": [[6.905, 6.892, 11.301], [4.267, 9.809, 8.692], [2.211, 2.837, 10.415], [2.473, 3.08, 16.904], [0.824, 2.294, 11.108], [1.011, 0.326, 6.645], [6.202, 9.382, 6.772], [7.826, 0.262, 11.873], [4.406, 6.244, 7.114], [1.91, 1.123, 5.543], [3.037, 5.492, 7.504], [6.726, 3.792, 5.084], [10.164, 8.204, 6.532], [0.903, 6.756, 10.332], [9.357, 0.731, 12.02], [3.859, 10.147, 12.635], [8.291, 3.347, 11.575], [7.624, 4.59, 7.502], [2.305, 9.704, 10.426], [7.029, 0.443, 13.305], [3.12, 3.598, 11.472], [2.981, 1.536, 9.745], [8.337, 10.475, 7.762], [10.288, 6.881, 9.074], [7.386, 8.302, 8.811], [1.815, 3.869, 9.214], [7.843, 9.201, 11.343], [5.408, 3.419, 7.366], [9.9, 5.67, 8.068], [2.388, 9.778, 12.036], [5.333, 6.834, 14.434], [10.489, 1.35, 7.35], [3.357, 1.663, 6.07], [0.816, 7.135, 11.941], [8.288, 2.269, 6.43], [9.887, 7.627, 12.546], [1.398, 5.985, 13.016], [6.508, 7.92, 14.003], [7.71, 7.896, 10.309], [9.252, 4.658, 5.58], [2.946, 2.609, 7.351], [0.332, 9.541, 5.919], [4.926, 7.147, 15.924], [2.288, 4.052, 7.679], [7.985, 3.82, 6.112], [8.599, 2.178, 9.066], [7.647, 2.627, 10.308], [4.647, 9.438, 7.151], [2.867, 0.027, 9.167], [0.233, 6.815, 5.897], [1.908, 10.267, 7.869], [6.268, 4.406, 8.355], [8.918, 1.454, 7.669], [4.84, 5.424, 5.748], [3.176, 4.533, 16.596], [10.433, 8.205, 8.146], [1.907, 8.269, 12.368], [6.49, 3.665, 9.755], [7.622, 9.087, 7.426], [9.046, 7.055, 10.077], [4.16, 0.255, 6.298], [5.475, 5.844, 8.322], [0.257, 1.474, 12.384], [4.175, 7.852, 6.904], [10.364, 5.351, 6.536], [8.543, 8.26, 6.373], [1.026, 4.237, 6.678], [2.294, 6.627, 14.272], [0.369, 5.728, 18.091], [4.233, 2.712, 5.154], [7.024, 1.175, 10.799], [5.255, 3.833, 5.769], [7.302, 2.672, 15.386], [6.644, 0.565, 23.856], [6.389, 2.249, 19.789], [6.647, 4.064, 23.866], [1.392, 0.563, 23.856], [3.813, 6.777, 13.663], [2.688, 9.305, 23.487], [5.907, 5.552, 17.996], [6.685, 5.667, 19.776], [9.414, 2.312, 22.096], [5.326, 0.565, 20.274], [8.289, 0.686, 17.12], [5.428, 0.451, 15.481], [9.085, 7.564, 23.908], [6.692, 5.811, 21.904], [6.422, 3.828, 16.956], [1.32, 0.471, 15.943], [6.688, 9.314, 21.898], [1.823, 5.696, 19.648], [0.289, 0.431, 20.269], [2.65, 3.906, 19.831], [9.674, 7.476, 16.455], [6.693, 2.321, 21.902], [5.537, 2.279, 17.944], [9.76, 5.598, 15.669], [1.44, 5.809, 21.904], [2.69, 2.308, 23.49], [6.644, 7.566, 23.857], [6.59, 9.477, 19.759], [5.593, 4.049, 20.343], [7.94, 9.311, 23.482], [4.16, 9.307, 22.096], [0.026, 0.562, 22.382], [7.941, 2.31, 23.486], [1.502, 7.76, 15.081], [7.941, 5.811, 23.489], [2.689, 5.806, 23.491], [0.026, 7.561, 22.383], [3.834, 7.558, 23.914], [1.82, 9.26, 19.509], [3.838, 4.057, 23.916], [10.426, 2.212, 18.419], [5.275, 7.559, 22.386], [0.353, 7.633, 20.117], [4.163, 5.809, 22.103], [9.641, 7.453, 18.537], [1.392, 7.558, 23.859], [0.029, 4.062, 22.387], [8.574, 5.957, 19.317], [9.379, 0.396, 18.706], [9.085, 0.559, 23.907], [9.412, 9.313, 22.091], [3.031, 5.609, 17.787], [3.833, 0.553, 23.909], [1.443, 2.318, 21.903], [3.057, 2.284, 14.267], [0.103, 4.108, 20.198], [5.814, 7.516, 20.09], [0.298, 9.259, 15.861], [5.28, 4.061, 22.39], [2.862, 7.446, 19.768], [1.516, 2.3, 19.804], [2.664, 0.74, 19.289], [4.165, 2.311, 22.103], [1.439, 9.31, 21.9], [9.088, 4.06, 23.91], [5.274, 0.559, 22.384], [7.828, 0.78, 19.879], [9.614, 4.088, 18.375], [1.396, 4.061, 23.864], [8.366, 8.922, 19.02], [9.413, 5.812, 22.1], [0.018, 3.806, 16.118], [8.687, 5.608, 13.993], [0.086, 2.363, 13.736], [1.317, 0.278, 12.71], [9.178, 9.884, 14.952], [3.876, 4.203, 13.315], [4.402, 7.46, 17.974], [5.551, 9.456, 18.103], [5.458, 2.733, 13.061], [2.886, 9.126, 17.8], [7.375, 3.741, 13.448], [2.43, 5.208, 15.192], [7.541, 0.594, 15.319], [4.662, 4.184, 16.023], [7.7, 3.512, 18.803], [0.229, 9.354, 18.002], [1.289, 2.361, 15.372], [5.89, 5.387, 13.85], [4.66, 1.073, 13.738], [8.324, 4.946, 16.766], [4.09, 0.467, 17.541], [8.0, 7.199, 12.958]]}, "structure_after_r2SCAN": {"cell_angstrom": [10.5, 10.5, 29.0], "elements": "O O Si O O Si O Si Si O O O Si O O O O O O O O O O Si O O O O O Si Si O Si Si O O O O Si O O O O Si Si O Si Si Si O O Si Si O Si O O O Si O O O Si O Si O O Si O O O Si O O Hf O O O Hf O Hf O O O O O O Hf O O Hf O O O O O Hf O Hf O Hf O Hf O Hf Hf O Hf Hf Hf O Hf O O Hf O O Hf O Hf O Hf O O O O O O O O Hf Hf O Hf O O O O Hf O Hf O O O O O O O O Dy Dy O O O Dy O Sn O O O Sn O Sn O Dy Sn", "tags": "1011100100000111101111000110011001011110001000101000001011010010000110101212212112111221121111211222112222122221212121221122122111121112222112121111111111111111111111", "positions_angstrom": [[6.968, 7.01, 11.436], [4.267, 9.809, 8.692], [2.163, 2.733, 10.368], [2.333, 2.57, 16.81], [0.736, 2.159, 10.948], [1.011, 0.326, 6.645], [6.202, 9.382, 6.772], [7.783, 0.195, 11.745], [4.406, 6.244, 7.114], [1.91, 1.123, 5.543], [3.037, 5.492, 7.504], [6.726, 3.792, 5.084], [10.164, 8.204, 6.532], [0.928, 6.678, 10.267], [9.234, 0.792, 12.115], [3.804, 9.894, 12.529], [8.242, 3.304, 11.569], [7.624, 4.59, 7.502], [2.265, 9.53, 10.346], [6.869, 0.087, 13.13], [3.039, 3.394, 11.51], [2.962, 1.441, 9.749], [8.337, 10.475, 7.762], [10.288, 6.881, 9.074], [7.386, 8.302, 8.811], [1.842, 3.838, 9.218], [8.059, 9.244, 11.127], [5.408, 3.419, 7.366], [9.9, 5.67, 8.068], [2.328, 9.559, 11.951], [5.24, 6.426, 14.385], [10.489, 1.35, 7.35], [3.357, 1.663, 6.07], [0.825, 6.932, 11.89], [8.288, 2.269, 6.43], [9.925, 7.438, 12.479], [1.333, 5.698, 12.905], [6.317, 7.59, 14.046], [7.756, 7.864, 10.305], [9.252, 4.658, 5.58], [2.946, 2.609, 7.351], [0.332, 9.541, 5.919], [4.778, 6.569, 15.881], [2.288, 4.052, 7.679], [7.985, 3.82, 6.112], [8.599, 2.178, 9.066], [7.615, 2.614, 10.28], [4.647, 9.438, 7.151], [2.85, -0.053, 9.167], [0.233, 6.815, 5.897], [1.908, 10.267, 7.869], [6.268, 4.406, 8.355], [8.918, 1.454, 7.669], [4.84, 5.424, 5.748], [3.085, 3.986, 16.46], [10.433, 8.205, 8.146], [1.921, 8.053, 12.351], [6.467, 3.656, 9.748], [7.622, 9.087, 7.426], [9.021, 6.939, 10.038], [4.16, 0.255, 6.298], [5.475, 5.844, 8.322], [0.248, 1.364, 12.258], [4.175, 7.852, 6.904], [10.364, 5.351, 6.536], [8.543, 8.26, 6.373], [1.026, 4.237, 6.678], [2.192, 6.201, 14.219], [0.351, 5.116, 17.826], [4.233, 2.712, 5.154], [6.967, 1.17, 10.752], [5.255, 3.833, 5.769], [7.291, 1.984, 15.299], [6.678, -0.138, 23.638], [6.418, 1.59, 19.563], [6.681, 3.362, 23.647], [1.427, -0.14, 23.638], [3.715, 6.352, 13.631], [2.722, 8.603, 23.269], [5.87, 4.901, 17.847], [6.726, 4.979, 19.575], [9.448, 1.61, 21.878], [5.366, -0.126, 20.02], [8.7, -0.369, 16.613], [5.367, -0.124, 15.36], [9.12, 6.862, 23.69], [6.726, 5.109, 21.686], [6.361, 3.217, 16.763], [0.924, -0.083, 15.58], [6.723, 8.612, 21.68], [1.804, 5.047, 19.464], [0.307, -0.279, 20.05], [2.672, 3.266, 19.674], [9.462, 6.928, 16.309], [6.727, 1.618, 21.684], [5.517, 1.648, 17.761], [9.718, 5.09, 15.508], [1.475, 5.106, 21.686], [2.725, 1.606, 23.272], [6.679, 6.863, 23.639], [6.671, 8.796, 19.559], [5.632, 3.365, 20.138], [7.974, 8.609, 23.264], [4.195, 8.605, 21.878], [0.061, -0.14, 22.164], [7.975, 1.608, 23.268], [1.329, 7.274, 15.054], [7.975, 5.109, 23.271], [2.724, 5.104, 23.273], [0.06, 6.859, 22.165], [3.868, 6.856, 23.696], [1.845, 8.597, 19.356], [3.873, 3.354, 23.698], [10.413, 1.529, 18.213], [5.309, 6.856, 22.168], [0.374, 6.913, 19.946], [4.197, 5.106, 21.885], [9.668, 6.793, 18.359], [1.427, 6.856, 23.641], [0.064, 3.359, 22.168], [8.593, 5.268, 19.067], [9.492, -0.302, 18.472], [9.119, -0.144, 23.689], [9.446, 8.61, 21.872], [3.006, 5.019, 17.685], [3.867, -0.149, 23.691], [1.477, 1.616, 21.685], [3.033, 1.812, 14.245], [0.131, 3.44, 19.942], [5.862, 6.839, 19.9], [-0.06, 8.714, 15.623], [5.314, 3.358, 22.172], [2.864, 6.782, 19.67], [1.544, 1.679, 19.578], [2.684, 0.106, 19.133], [4.2, 1.609, 21.884], [1.473, 8.607, 21.682], [9.123, 3.357, 23.692], [5.309, -0.144, 22.166], [7.851, 0.143, 19.48], [9.614, 3.434, 18.096], [1.43, 3.359, 23.646], [8.466, 8.272, 18.927], [9.447, 5.109, 21.882], [-0.123, 3.2, 16.053], [8.648, 5.409, 13.894], [0.225, 2.29, 13.594], [1.227, 0.09, 12.537], [8.76, 8.922, 14.398], [3.854, 3.83, 13.351], [4.431, 6.793, 17.933], [5.716, 8.743, 17.871], [5.46, 2.408, 13.091], [2.998, 8.489, 17.736], [7.389, 3.464, 13.468], [2.302, 4.731, 15.106], [7.419, -0.097, 15.088], [4.557, 3.61, 15.876], [7.693, 2.858, 18.532], [0.305, 8.653, 17.8], [1.223, 1.835, 15.258], [5.831, 4.995, 13.831], [4.666, 0.715, 13.66], [8.2, 4.355, 16.446], [4.239, -0.241, 17.499], [8.055, 7.251, 13.13]]}, "notes_on_the_results": {"known_limit": "Where our DFT code holds a lanthanide's 4f shell in the core, it uses pslibrary's PAW files with an added f projector. That projector was set by agreement with VASP, so a repeat in VASP isn't wholly independent. "}, "run_times": ["melt and quench of 2 cells with the learned potential PET-MAD, 64 runs (166 atoms): 2,540 to 7,335 s each on 4 vCPUs (AMD EPYC, Intel Xeon).", "r²SCAN relaxation in our DFT code, 127 runs (166 atoms): 110 to 2,167 s each on 16 vCPUs (AMD EPYC, Intel Xeon).", "HSE06 single point in our DFT code, 3 runs (166 atoms): 571 to 743 s each on 16 vCPUs (AMD EPYC)."]}